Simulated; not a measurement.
{"formula": "SrMoO4", "space_group": "I4_1/a", "property": "relaxed structure and ground state", "method": {"name": "B3LYP", "program": "dft", "in_general": "The crystal is relaxed with density functional theory in a plane-wave PAW code, using B3LYP, a hybrid functional that was fitted to molecules, with a fifth of exact exchange, with spin. DFT starts from a learned potential's guess (PET-MAD or PET-OMat) where that lies near the starting structure, and from the starting structure too where the guess goes far. A few collinear magnetic orders are tried wherever a moment survives, and the relaxation keeps the starting symmetry unless such an order lowers it. All this is at 0 K, for perfectly ordered crystals, without zero-point energy, spin–orbit coupling, a Hubbard U or long-range dispersion forces. Here r²SCAN relaxes each crystal first and searches its magnetic orders. B3LYP then relaxes it again on a coarser k-mesh, and its energy is corrected to the usual mesh by the change that r²SCAN shows between the two. In HSE06, where we tested it, that leaves an error of about 2 meV per atom in an insulator, and up to 20 in a metal. Where both functionals give a crystal no moments and a gap of over 0.15 eV, and r²SCAN shows that the coarser mesh displaces its structure, that is corrected in the same way."}, "values": {"volume_Å3_per_atom": 15.21, "density_g_per_cm3": 4.51, "formation_energy_eV_per_atom": -2.79, "band_gap_eV": 5.62, "least_direct_gap_eV": 5.62, "magnetic_order": "none"}, "structure": {"origin_choice": 2, "cell": {"a": 5.472, "c": 12.189}, "sites": [["Sr", "4a", 0, 0.25, 0.125], ["Mo", "4b", 0, 0.25, 0.625], ["O", "16f", 0.132, 0.0137, 0.7049]], "relaxed_in": "B3LYP", "starting_structure": "a measured one from the Crystallography Open Database", "before_relaxation": {"space_group": "I4_1/a", "origin_choice": 2, "cell": {"a": 5.395, "c": 12.026}, "sites": [["Sr", "4a", 0, 0.25, 0.125], ["Mo", "4b", 0, 0.25, 0.625], ["O", "16f", 0.1354, 0.0127, 0.7067]]}}, "measured": ["Measured at an unlisted temperature: a = 5.395 Å and c = 12.026 Å (Bernuy-Lopez et al., Chemistry of Materials, 2007; COD 4001303). The relaxed volume is 4.3% larger. In the measured cell, the relaxed fractional coordinates put every atom within 0.03 Å of its measured place."], "notes_on_the_results": {"notes": ["Relaxed SrMoO₄: space group I4_1/a, 12 atoms in the primitive cell, 15.21 Å³ per atom, 4.51 g/cm³", "Neighbours: Sr has 8 O (4 at 2.63 and 4 at 2.66 Å) [SrO₈ triangular dodecahedron]. Mo has 4 O at 1.77 Å [MoO₄ tetrahedron]. O has 1 Mo at 1.77 Å and 2 Sr at 2.63 and 2.66 Å. The shortest Sr–Mo distance is 3.87 Å.", "Formation energy: −2.790 eV per atom, from fcc Sr (space group Fm-3m), bcc Mo (space group Im-3m) and O₂ molecules.", "Magnetism: no moments.", "r²SCAN had relaxed the crystal to 14.62 Å³ per atom.", "Band gap (B3LYP): 5.62 eV, direct, at Γ. On this structure r²SCAN's gap is 4.22 eV, and direct."]}, "run_times": {"this_calculation": ["r²SCAN single point, 4 runs (12 atoms): from 2 s (16 k-points) to 14 s (75 k-points, spin-polarised) on 4 vCPUs (Intel Xeon), summing to 27 s.", "r²SCAN relaxation (12 atoms, 75 k-points, 5 steps): 14 s on 4 vCPUs (Intel Xeon).", "B3LYP relaxation (12 atoms, 16 k-points, 6 steps): 1.7 min on 16 vCPUs (Intel Xeon).", "r²SCAN single point with band energies, 2 runs (12 atoms, 75 k-points): 3 s (bands at 3 k-points) and 7 s (bands at 49 k-points) on 4 vCPUs (Intel Xeon).", "B3LYP single point with band energies (12 atoms, 32 k-points, bands at 1 k-point): 35 s on 16 vCPUs (AMD EPYC).", "Together these used 39 vCPU-minutes."]}}